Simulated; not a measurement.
{"formula": "BaAg3Ga2", "space_group": "C2/m", "property": "relaxed structure and formation energy", "method": {"name": "r²SCAN", "program": "dft", "known_error": "On alloys and other crystals with few anions or none in our tests, it missed measured formation enthalpies by 0.05 eV per atom and volumes by 1.5% on average. Its competing phases and elements may have used any of our builds. Put on one zero, their energies agreed within 0.13 meV per atom in nine of ten, but about one magnetic run in fifty ended in another state."}, "notes": ["A learned potential took the relaxation's first steps, and DFT finished it. No distortion of lower symmetry was looked for, except any that an order of spins or orbitals brings, so the crystal may be unstable against one.", "The hull is built from a list of measured and predicted phases of these elements, in the same method. Most of those were relaxed by a learned potential and then loosely by DFT, which in a few left the potential's cell as it was.", "In our tests the cohesive energies of 22 transition metals missed by 0.4 eV per atom on average, and a compound carries its elements' errors in proportion.", "The states at the Fermi level are averaged over about 0.1 eV.", "A label such as Ag1 counts that element's sites, in the structure's order.", "The formation energy is relative to bcc Ba, fcc Ag and α-Ga."], "values": {"formation_energy_eV_per_atom": -0.239, "energy_above_hull_meV_per_atom": 58, "cohesive_energy_eV_per_atom": 2.96, "band_gap_eV": 0.0, "states_at_fermi_level_per_eV_per_atom": 0.49, "unenhanced_sommerfeld_coefficient_mJ_per_K2_per_mol_of_atoms": 1.16, "density_g_per_cm3": 7.31, "volume_Å3_per_atom": 22.72, "magnetic_order": "none", "dimensions_of_bonding": 3, "is_polar": false, "nearest_neighbours_Å": {"Ga–Ga": 2.56, "Ag–Ga": 2.63, "Ba–Ga": 3.48}, "neighbours": {"Ba": "7 Ga (2 at 3.48, 3 at 3.54 and 2 at 3.56 Å), 8 Ag at 3.56 to 3.99 Å and 4 Ba at 4.43 Å", "Ag1": "3 Ga (2 at 2.63 and 1 at 2.67 Å), 7 Ag at 2.84 to 3.23 Å and 2 Ba at 3.59 and 3.71 Å [1 more Ga at 3.67 Å]", "Ag2": "4 Ga (1 at 2.66, 1 at 2.70 and 2 at 2.78 Å), 5 Ag (1 at 2.82, 2 at 3.06 and 2 at 3.23 Å) and 3 Ba (2 at 3.56 and 1 at 3.73 Å) [distorted cuboctahedron]", "Ag3": "3 Ga (1 at 2.67 and 2 at 2.78 Å), 6 Ag at 2.82 to 3.09 Å and 3 Ba (2 at 3.70 and 1 at 3.99 Å) [1 more Ga at 3.54 Å]", "Ga1": "6 Ag (1 at 2.66, 1 at 2.67 and 4 at 2.78 Å) and 3 Ba (2 at 3.48 and 1 at 3.54 Å)", "Ga2": "1 Ga at 2.56 Å, 4 Ag (2 at 2.63, 1 at 2.67 and 1 at 2.70 Å) and 4 Ba (2 at 3.54 and 2 at 3.56 Å) [1 more Ag at 3.54 Å]"}, "lowest_mixture_of_other_formulas": [{"formula": "BaAgGa3", "space_group": "Cmcm", "share_of_atoms": 0.556, "formation_energy_eV_per_atom": -0.433, "structure_is_by_analogy": true}, {"formula": "BaAg5", "space_group": "P6/mmm", "share_of_atoms": 0.25, "formation_energy_eV_per_atom": -0.164, "structure_is_from": "the Materials Project"}, {"formula": "BaAg13", "space_group": "Fm-3c", "share_of_atoms": 0.194, "formation_energy_eV_per_atom": -0.075, "structure_is_by_analogy": true}], "energy_above_that_mixture_meV_per_atom": 58}, "structure": {"cell": {"a": 17.046, "b": 4.432, "c": 7.938, "beta": 114.62}, "sites": [["Ba", "4i", 0.155, 0, 0.0693], ["Ag", "4i", 0.033, 0, 0.3626], ["Ag", "4i", 0.3181, 0, 0.5601], ["Ag", "4i", 0.4117, 0, 0.3398], ["Ga", "4i", 0.1855, 0, 0.6545], ["Ga", "4i", 0.4808, 0, 0.8263]], "relaxed_in": "r²SCAN", "before_relaxation": {"source": "a calculated one from the Alexandria database", "space_group": "C2/m", "cell": {"a": 17.328, "b": 4.455, "c": 7.999, "beta": 114.85}, "sites": [["Ba", "4i", 0.1542, 0, 0.0689], ["Ag", "4i", 0.0346, 0, 0.3656], ["Ag", "4i", 0.3176, 0, 0.5597], ["Ag", "4i", 0.411, 0, 0.3375], ["Ga", "4i", 0.1876, 0, 0.6618], ["Ga", "4i", 0.4803, 0, 0.8253]]}}, "notes_on_the_results": {"notes": ["Another structure of this formula, one from Alexandria in space group Cmcm, lies 32 meV per atom below the crystal. That structure has a formation energy of −0.271 eV per atom and 22.4 Å³ per atom, and is listed with 12 atoms in its primitive cell. On its own mesh of k-points, that structure's gap is zero in r²SCAN.", "No lower state came from starting with parallel spins."]}, "run_times": {"relaxation_and_ground_state": ["The learned potential PET-MAD, first guess at the structure, which DFT may not use (12 atoms): 13 s on 4 vCPUs (AMD EPYC).", "r²SCAN single point, 2 runs (12 atoms): 28 s (135 k-points, light settings) and 30 s (36 k-points, spin-polarised) on 4 vCPUs (Intel Xeon).", "r²SCAN single point, 3 runs (12 atoms): from 7 s (135 k-points, spin-polarised, light settings) to 23 s (384 k-points) on 16 vCPUs, summing to 49 s.", "r²SCAN relaxation (12 atoms, 160 k-points, 5 steps): 31 s on 16 vCPUs (Intel Xeon).", "r²SCAN single point with band energies (12 atoms, 160 k-points, bands at 282 k-points): 45 s on 16 vCPUs (Intel Xeon).", "Together these used 38 vCPU-minutes."]}}